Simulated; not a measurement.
{"formula": "Ca2ZnAl7", "space_group": "P-4m2", "property": "orbital make-up of the electronic states", "method": {"name": "r²SCAN, with Löwdin's projections of the states", "program": "our DFT code", "known_error": "In our tests on 61 crystals, our DFT code and VASP agreed within 0.05 eV on a centre and 1 point on a share nine times in ten, but another choice of orbitals often changes a share by 10 to 60% of itself, and typically moves a centre by 0.1 eV, or by 0.3 for an early metal's d and 0.7 for a metal's p."}, "notes": ["Our DFT code projects the states on free atoms' orbitals, made orthogonal by Löwdin's method, and our own script averages over energy, so counts and shares are approximate.", "A shell's centre is the mean energy of the middle 80% of its filled states, over all its element's atoms, and its marks are the means around their 10% and 90% points. Its count includes its share of the bonds, so a formally empty shell has one too.", "In our tests against measurement (in arXiv:1505.05245 and arXiv:2007.11150), r²SCAN put the d states of Zn and Cd 1.6 to 3.2 eV too high.", "Energies are from the Fermi level, and states are counted down to −17 eV. A shell may have gaps between its marks, so its centre is a mean and needn't be a level. Weight in a distant band can pull a mark far out, and the centre too.", "Densities of states are of both spins, and are converged to about 5%, except beside narrow peaks and in dips. Those at the Fermi level are averaged over about 0.1 eV, so beside a steep edge they take in its tail.", "The rest of the states lies in shells that aren't named, such as most elements' outer s, or in no orbital, as between the atoms. Most metals' empty p shells aren't projected on, so their neighbours' counts and shares take in part of that weight.", "The empty d shell of Ca is projected on for the shares, and not for the counts.", "The d shell of Ca is wide enough to take in part of the neighbours' states, so its weight at the Fermi level can be too high."], "caution": "The crystal's structure or ground state is in some doubt; see the notes after the results.", "values": {"filled_shells": {"Zn 3d": {"electrons_per_atom": 9.9, "centre_eV": -7.8, "lower_mark_eV": -8.0, "upper_mark_eV": -7.5}, "Al 3p": {"electrons_per_atom": 2.6, "centre_eV": -3.28, "lower_mark_eV": -7.2, "upper_mark_eV": -0.9}}, "states_at_the_fermi_level_per_eV_per_atom": 0.22, "mean_states_per_eV_per_atom_in_ranges_from_the_fermi_level": {"−1.5 to 0 eV": 0.3, "−0.3 to 0 eV": 0.19, "0 to 0.3 eV": 0.27, "0 to 1.5 eV": 0.43}, "shares_at_the_fermi_level_percent": {"Al 3p": 58, "Ca 3d": 17, "the rest": 25}, "states_at_the_fermi_level_per_eV_per_atom_of_its_element": {"Ca 3d": 0.19, "Zn 3d": 0.009, "Al 3p": 0.18}}, "structure": {"cell": {"a": 4.274, "c": 11.253}, "sites": [["Ca", "2g", 0, 0.5, 0.245], ["Zn", "1a", 0, 0, 0], ["Al", "1b", 0.5, 0.5, 0], ["Al", "1c", 0.5, 0.5, 0.5], ["Al", "1d", 0, 0, 0.5], ["Al", "2g", 0, 0.5, 0.6399], ["Al", "2g", 0, 0.5, 0.8662]], "relaxed_in": "r²SCAN", "starting_structure": "a calculated one from the Alexandria database"}, "ground_state": {"method": "r²SCAN", "program": "our DFT code", "energy_above_hull_meV_per_atom": 29, "magnetic_order": "none"}, "notes_on_the_results": {"notes": ["Within 1.5 eV of the Fermi level the density of states, per eV and atom and averaged over about 0.1 eV, is highest (0.67) at the upper end of that range. Within 1.5 eV of the Fermi level it is lowest (0.18) at −0.25 eV.", "The remaining notes are on the crystal's structure and ground state.", "The crystal lies 29 meV per atom above another structure of this formula, one built by analogy with a form of Ca₂AuGa₇, in space group P4mm."]}, "run_times": {"this_property": ["Our DFT code, r²SCAN single point with density of states, 2 runs (10 atoms, 256 k-points, 1,350-point k-mesh for the density of states): 16 to 17 s each on 16 vCPUs (AMD EPYC).", "Of these, the runs added for the analysis of the shells (methods run: r²SCAN) used 4.5 vCPU-minutes.", "Of these, the runs added for the analysis of the Fermi level (methods run: r²SCAN) used 4.3 vCPU-minutes.", "A calculation may also rest on runs that weren't added for it."]}}